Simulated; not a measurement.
{"material": "amorphous Zr₀.₈Hf₀.₂O₂ on SiGe", "family": "amorphous insulators on silicon, germanium and other cubic channels", "design": {"channel": "SiGe", "host": "Zr", "guest": "Hf", "share": 0.2, "nitrogen": 0}, "what": "one periodic stack of amorphous Zr₀.₈Hf₀.₂O₂ and SiGe(001), with two interfaces", "formula": "Hf8Zr32Ge44O96Si44", "method": "A stack is periodic, with two abrupt interfaces on SiGe(001), and has no native oxide, interlayer, hydrogen or fixed charge. The insulator has just enough extra anions to take the electrons of the faces' cut bonds. The channel is an unstrained, ordered cell of eight atoms, and not a random alloy. The insulator was melted and quenched between the faces by the learned potential PET-MAD, with every mass set to 25 u, under restraints that keep the channel whole, its back bonds free of anions, the anions apart and the film unpolarised. Then r²SCAN relaxed it for up to about eight steps at one k-point, with the channel's inner planes held, and lined up the two sides by the potentials at their atoms. The insulator's edges are medians over 6 cells of the glass alone, which PET-MAD quenched and r²SCAN relaxed. They are from PBE0 with 1/ε∞ of exact exchange, in one snapshot of PET-MAD's zero-point and 300 K vibrations. The channel's edges are HSE06's at r²SCAN's lattice, with the valence edge raised as spin–orbit coupling raises r²SCAN's. The code is our DFT code, but for the channel's lattice and spin–orbit shift and the glass's ε∞, which are VASP's.", "check_against_measurements": {"summary": "This method failed its check, against internal photoemission from one group on 12 channels and photoemission from seven groups on silicon. Between channels, a change in the insulator's conduction edge over the channel's valence edge was 0.68 eV off (root mean square), where 0.5 was allowed and predicting no change gives 0.70. A change of insulator was 0.69 eV off for electrons, against 0.64, and 0.87 for holes, against 0.92. Without silica, both were about twice as far off as predicting no change. Against internal photoemission, the conduction edges of insulators other than silica lay 0.5 eV too low on silicon, on average, and 0.5 eV too high on germanium. Barriers for holes were 0.7 eV too high on average, and Al₂O₃'s and HfO₂'s on silicon 0.9 to 2.3 eV too high. Nine of the alloy channels weren't compared, SiGe among them. The channel's gap, which the barrier for electrons subtracts, is unchecked, as are the density, the permittivity and the bonds.", "properties": {}}, "caveats": ["The potential feels no long-range field, and it sets where the ions near the interface end up, and so the interface's dipole. Melting eight pairs again in r²SCAN moved their mean barriers by up to 0.7 eV, and the standard errors leave that out.", "A stack has a gap if r²SCAN gives it over 0.3 eV at its one k-point. The others are averaged in, and the mean is unsound if they are the majority.", "By our own rule, a cell is partly crystallised if its cations' strongest Bragg peak is over half a perfect crystal's. Glassy ones have 0.15 to 0.4 of it, and some lie between.", "The hybrid's gaps of these glasses can miss those of real films by about 2 eV either way. Silica's is 9.9 eV against a measured 8.9 (Afanas'ev and Stesmans, 2000)."], "this_stack": {"electron_barrier_ev": 1.634, "hole_barrier_ev": 3.008, "r2scan_gap_at_one_k_point_ev": 0.666}, "mean_of_all_stacks": {"electron_barrier_ev": 1.478, "hole_barrier_ev": 3.165, "percent_with_a_gap": 90.0}, "partly_crystallised": false, "strongest_bragg_peak_of_the_cations": 0.262, "mean_atom_of_the_channel_faces": {"bonds_to_insulator_anions": 1.938, "bonds_to_insulator_cations": 0.0, "bonds_along_the_face": 0.0, "share_with_under_four_bonds": 0.062}, "largest_force_left_ev_angstrom": 0.086, "quench_ps": 13.8, "structure_from_learned_potential": {"lattice_angstrom": [[11.106, 0.0, 0.0], [0.0, 11.106, 0.0], [0.0, 0.0, 31.782]], "sites_fractional": [["Si", 0.0281, 0.0321, 0.4335], ["Ge", 0.2362, 0.2385, 0.4289], ["Si", 0.0263, 0.5358, 0.4409], ["Ge", 0.2413, 0.7494, 0.4335], ["Si", 0.5206, 0.0185, 0.4312], ["Ge", 0.7209, 0.2428, 0.4394], ["Si", 0.5296, 0.5177, 0.4453], ["Ge", 0.7407, 0.7377, 0.4399], ["Si", 0.1132, 0.3845, 0.3944], ["Ge", 0.3809, 0.1248, 0.3887], ["Si", 0.1193, 0.8828, 0.3906], ["Ge", 0.3882, 0.62, 0.3974], ["Si", 0.6146, 0.3817, 0.3941], ["Ge", 0.8788, 0.1381, 0.3952], ["Si", 0.6287, 0.876, 0.3928], ["Ge", 0.8827, 0.627, 0.3945], ["Si", 0.0015, 0.2563, 0.3496], ["Ge", 0.2496, 0.0001, 0.3478], ["Si", 0.0013, 0.751, 0.3493], ["Ge", 0.2493, 0.5026, 0.3517], ["Si", 0.5046, 0.2542, 0.3485], ["Ge", 0.7535, 0.0052, 0.3508], ["Si", 0.5047, 0.7492, 0.3509], ["Ge", 0.7489, 0.5012, 0.3512], ["Si", 0.1223, 0.125, 0.3058], ["Ge", 0.3778, 0.375, 0.3058], ["Si", 0.1223, 0.625, 0.3058], ["Ge", 0.3778, 0.875, 0.3058], ["Si", 0.6223, 0.125, 0.3058], ["Ge", 0.8778, 0.375, 0.3058], ["Si", 0.6223, 0.625, 0.3058], ["Ge", 0.8778, 0.875, 0.3058], ["Si", 0.0027, 0.0, 0.2621], ["Ge", 0.2472, 0.25, 0.2621], ["Si", 0.0027, 0.5, 0.2621], ["Ge", 0.2472, 0.75, 0.2621], ["Si", 0.5027, 0.0, 0.2621], ["Ge", 0.7472, 0.25, 0.2621], ["Si", 0.5027, 0.5, 0.2621], ["Ge", 0.7472, 0.75, 0.2621], ["Si", 0.1223, 0.375, 0.2184], ["Ge", 0.3778, 0.125, 0.2184], ["Si", 0.1223, 0.875, 0.2184], ["Ge", 0.3778, 0.625, 0.2184], ["Si", 0.6223, 0.375, 0.2184], ["Ge", 0.8778, 0.125, 0.2184], ["Si", 0.6223, 0.875, 0.2184], ["Ge", 0.8778, 0.625, 0.2184], ["Si", 0.0027, 0.25, 0.1747], ["Ge", 0.2472, 0.0, 0.1747], ["Si", 0.0027, 0.75, 0.1747], ["Ge", 0.2472, 0.5, 0.1747], ["Si", 0.5027, 0.25, 0.1747], ["Ge", 0.7472, 0.0, 0.1747], ["Si", 0.5027, 0.75, 0.1747], ["Ge", 0.7472, 0.5, 0.1747], ["Si", 0.1223, 0.125, 0.131], ["Ge", 0.3778, 0.375, 0.131], ["Si", 0.1223, 0.625, 0.131], ["Ge", 0.3778, 0.875, 0.131], ["Si", 0.6223, 0.125, 0.131], ["Ge", 0.8778, 0.375, 0.131], ["Si", 0.6223, 0.625, 0.131], ["Ge", 0.8778, 0.875, 0.131], ["Si", 0.0025, 0.9989, 0.0856], ["Ge", 0.2521, 0.2494, 0.0876], ["Si", 0.9993, 0.5024, 0.0879], ["Ge", 0.2448, 0.7574, 0.0865], ["Si", 0.4993, 0.004, 0.0866], ["Ge", 0.7448, 0.2514, 0.0845], ["Si", 0.503, 0.4985, 0.0862], ["Ge", 0.7515, 0.7493, 0.087], ["Si", 0.1243, 0.3782, 0.0479], ["Ge", 0.3826, 0.1342, 0.0405], ["Si", 0.1242, 0.881, 0.0388], ["Ge", 0.3798, 0.6324, 0.0463], ["Si", 0.6178, 0.3758, 0.0381], ["Ge", 0.879, 0.1244, 0.0419], ["Si", 0.6242, 0.8777, 0.0461], ["Ge", 0.8837, 0.6279, 0.0415], ["Si", 0.0234, 0.2408, 0.0052], ["Ge", 0.2344, 0.0364, 0.9942], ["Si", 0.0248, 0.7328, 0.9974], ["Ge", 0.2302, 0.5267, 0.0056], ["Si", 0.517, 0.2358, 0.9912], ["Ge", 0.727, 0.0164, 0.9979], ["Si", 0.5238, 0.7348, 0.0049], ["Ge", 0.7339, 0.5227, 0.9962], ["O", 0.2894, 0.5664, 0.8737], ["O", 0.0563, 0.6996, 0.8116], ["O", 0.5151, 0.2162, 0.5276], ["Zr", 0.1466, 0.2844, 0.8325], ["Zr", 0.3588, 0.3074, 0.5278], ["O", 0.2468, 0.8681, 0.7993], ["O", 0.7425, 0.3266, 0.6784], ["O", 0.6763, 0.053, 0.6804], ["O", 0.3574, 0.9457, 0.736], ["O", 0.6614, 0.5447, 0.6536], ["O", 0.459, 0.9639, 0.5655], ["Zr", 0.247, 0.0286, 0.6808], ["O", 0.8024, 0.7687, 0.4914], ["O", 0.4012, 0.6437, 0.7013], ["Zr", 0.0939, 0.3491, 0.6696], ["Zr", 0.2509, 0.6673, 0.6474], ["Zr", 0.8622, 0.8435, 0.9073], ["O", 0.9557, 0.455, 0.6678], ["Zr", 0.8632, 0.3359, 0.8101], ["O", 0.2905, 0.8376, 0.6724], ["O", 0.9614, 0.9378, 0.7898], ["O", 0.0638, 0.2764, 0.6131], ["O", 0.4502, 0.1507, 0.7463], ["O", 0.9009, 0.693, 0.8678], ["Zr", 0.5592, 0.6873, 0.6702], ["O", 0.7333, 0.3064, 0.4892], ["Zr", 0.6397, 0.3937, 0.5353], ["O", 0.7591, 0.1708, 0.8239], ["O", 0.1889, 0.2409, 0.5271], ["O", 0.0102, 0.7673, 0.5363], ["Zr", 0.5789, 0.2238, 0.7919], ["O", 0.2396, 0.4787, 0.6396], ["O", 0.8672, 0.0734, 0.6354], ["O", 0.0851, 0.9464, 0.7102], ["Zr", 0.5569, 0.0432, 0.5226], ["Zr", 0.0327, 0.0943, 0.7536], ["O", 0.028, 0.496, 0.909], ["Zr", 0.6854, 0.1253, 0.8839], ["O", 0.7158, 0.3276, 0.7654], ["O", 0.4707, 0.7838, 0.871], ["O", 0.5437, 0.2204, 0.8538], ["Hf", 0.1069, 0.5598, 0.7633], ["O", 0.7597, 0.8136, 0.7813], ["O", 0.007, 0.2047, 0.698], ["Zr", 0.3827, 0.1325, 0.8997], ["O", 0.5733, 0.8217, 0.7183], ["O", 0.2511, 0.7842, 0.5914], ["Zr", 0.5658, 0.8592, 0.9147], ["O", 0.2115, 0.1304, 0.7359], ["O", 0.7838, 0.221, 0.9185], ["O", 0.1365, 0.6305, 0.4451], ["O", 0.7315, 0.3546, 0.5873], ["O", 0.2933, 0.2542, 0.795], ["O", 0.4282, 0.6891, 0.6247], ["O", 0.6214, 0.1134, 0.4513], ["Zr", 0.7664, 0.923, 0.6347], ["O", 0.5913, 0.8434, 0.6336], ["O", 0.136, 0.1209, 0.4477], ["O", 0.6173, 0.6333, 0.9875], ["Hf", 0.3337, 0.302, 0.7329], ["Zr", 0.3743, 0.3586, 0.6277], ["O", 0.7708, 0.4941, 0.9416], ["Zr", 0.8739, 0.6727, 0.8026], ["O", 0.1825, 0.4163, 0.7298], ["Zr", 0.8836, 0.6192, 0.5303], ["O", 0.9857, 0.9435, 0.8808], ["O", 0.3037, 0.4738, 0.9607], ["O", 0.6264, 0.6266, 0.4488], ["Zr", 0.5346, 0.0013, 0.7132], ["O", 0.6201, 0.1334, 0.9852], ["Zr", 0.6095, 0.715, 0.7731], ["O", 0.8485, 0.0895, 0.7439], ["O", 0.1356, 0.0749, 0.8139], ["O", 0.1288, 0.4631, 0.8227], ["O", 0.4466, 0.7571, 0.7876], ["O", 0.5314, 0.4993, 0.893], ["O", 0.4533, 0.414, 0.5729], ["O", 0.1639, 0.6761, 0.7118], ["Zr", 0.8091, 0.4633, 0.6283], ["O", 0.9548, 0.7859, 0.9573], ["O", 0.4241, 0.0212, 0.6597], ["O", 0.9527, 0.974, 0.4708], ["Zr", 0.8263, 0.1671, 0.6848], ["Zr", 0.0815, 0.8515, 0.5873], ["Hf", 0.3719, 0.4335, 0.9075], ["Zr", 0.0981, 0.5999, 0.869], ["O", 0.1803, 0.7739, 0.8734], ["O", 0.8384, 0.8245, 0.6784], ["O", 0.4713, 0.3652, 0.6827], ["O", 0.1183, 0.1466, 0.9848], ["O", 0.013, 0.2594, 0.7837], ["O", 0.279, 0.2887, 0.8829], ["O", 0.9584, 0.3246, 0.9717], ["Zr", 0.6907, 0.5658, 0.8846], ["O", 0.4674, 0.9619, 0.4742], ["O", 0.5378, 0.0381, 0.9095], ["O", 0.7385, 0.9543, 0.8611], ["O", 0.9003, 0.566, 0.5884], ["O", 0.9548, 0.6739, 0.7422], ["O", 0.9807, 0.284, 0.8628], ["Zr", 0.8838, 0.9198, 0.5257], ["O", 0.4995, 0.4564, 0.4898], ["O", 0.9642, 0.5154, 0.486], ["O", 0.4589, 0.2723, 0.9451], ["O", 0.0355, 0.0092, 0.5553], ["Hf", 0.004, 0.7876, 0.6973], ["Hf", 0.3158, 0.7614, 0.7388], ["Zr", 0.8981, 0.3649, 0.9144], ["O", 0.2718, 0.2433, 0.6727], ["O", 0.6988, 0.7375, 0.9082], ["Hf", 0.4086, 0.8778, 0.6156], ["O", 0.8681, 0.8591, 0.5886], ["O", 0.7193, 0.5492, 0.5296], ["O", 0.3301, 0.3074, 0.465], ["Hf", 0.0886, 0.8947, 0.8333], ["O", 0.3201, 0.226, 0.5899], ["O", 0.6182, 0.0373, 0.7738], ["Zr", 0.3303, 0.7263, 0.8394], ["Zr", 0.31, 0.053, 0.7879], ["O", 0.7917, 0.426, 0.8615], ["O", 0.2644, 0.6309, 0.7834], ["O", 0.6929, 0.6204, 0.821], ["Zr", 0.1422, 0.1567, 0.5784], ["O", 0.1288, 0.6372, 0.9836], ["O", 0.1872, 0.0094, 0.6206], ["O", 0.0687, 0.7419, 0.6402], ["O", 0.4734, 0.8111, 0.9652], ["O", 0.6328, 0.5895, 0.7304], ["Hf", 0.6212, 0.4157, 0.7149], ["O", 0.9192, 0.4995, 0.7887], ["O", 0.2927, 0.0383, 0.942], ["Zr", 0.7826, 0.9926, 0.7976], ["O", 0.7258, 0.0026, 0.534], ["O", 0.4934, 0.3703, 0.7617], ["O", 0.7419, 0.9516, 0.9458], ["O", 0.3651, 0.0453, 0.8467]]}, "structure_after_r2scan": {"lattice_angstrom": [[11.106, 0.0, 0.0], [0.0, 11.106, 0.0], [0.0, 0.0, 31.782]], "sites_fractional": [["Si", 0.023, 0.0252, 0.4365], ["Ge", 0.2334, 0.2311, 0.4321], ["Si", 0.0254, 0.5238, 0.439], ["Ge", 0.2287, 0.725, 0.4218], ["Si", 0.5198, 0.0111, 0.4321], ["Ge", 0.7249, 0.2271, 0.4374], ["Si", 0.5364, 0.5057, 0.4445], ["Ge", 0.7385, 0.7305, 0.4398], ["Si", 0.1154, 0.3744, 0.395], ["Ge", 0.3793, 0.1219, 0.3911], ["Si", 0.1143, 0.8806, 0.3908], ["Ge", 0.3944, 0.6101, 0.3968], ["Si", 0.6195, 0.3714, 0.3942], ["Ge", 0.8811, 0.1288, 0.3945], ["Si", 0.628, 0.8704, 0.3937], ["Ge", 0.8812, 0.6221, 0.3948], ["Si", 0.9997, 0.2529, 0.3492], ["Ge", 0.2482, 0.9987, 0.3483], ["Si", 0.9979, 0.7474, 0.3488], ["Ge", 0.2456, 0.4981, 0.3513], ["Si", 0.501, 0.2504, 0.3489], ["Ge", 0.7506, 0.0005, 0.3504], ["Si", 0.5038, 0.7471, 0.3505], ["Ge", 0.7477, 0.4975, 0.3507], ["Si", 0.1223, 0.125, 0.3058], ["Ge", 0.3778, 0.375, 0.3058], ["Si", 0.1223, 0.625, 0.3058], ["Ge", 0.3778, 0.875, 0.3058], ["Si", 0.6223, 0.125, 0.3058], ["Ge", 0.8778, 0.375, 0.3058], ["Si", 0.6223, 0.625, 0.3058], ["Ge", 0.8778, 0.875, 0.3058], ["Si", 0.0027, 0.0, 0.2621], ["Ge", 0.2472, 0.25, 0.2621], ["Si", 0.0027, 0.5, 0.2621], ["Ge", 0.2472, 0.75, 0.2621], ["Si", 0.5027, 0.0, 0.2621], ["Ge", 0.7472, 0.25, 0.2621], ["Si", 0.5027, 0.5, 0.2621], ["Ge", 0.7472, 0.75, 0.2621], ["Si", 0.1223, 0.375, 0.2184], ["Ge", 0.3778, 0.125, 0.2184], ["Si", 0.1223, 0.875, 0.2184], ["Ge", 0.3778, 0.625, 0.2184], ["Si", 0.6223, 0.375, 0.2184], ["Ge", 0.8778, 0.125, 0.2184], ["Si", 0.6223, 0.875, 0.2184], ["Ge", 0.8778, 0.625, 0.2184], ["Si", 0.0027, 0.25, 0.1747], ["Ge", 0.2472, 0.0, 0.1747], ["Si", 0.0027, 0.75, 0.1747], ["Ge", 0.2472, 0.5, 0.1747], ["Si", 0.5027, 0.25, 0.1747], ["Ge", 0.7472, 0.0, 0.1747], ["Si", 0.5027, 0.75, 0.1747], ["Ge", 0.7472, 0.5, 0.1747], ["Si", 0.1223, 0.125, 0.131], ["Ge", 0.3778, 0.375, 0.131], ["Si", 0.1223, 0.625, 0.131], ["Ge", 0.3778, 0.875, 0.131], ["Si", 0.6223, 0.125, 0.131], ["Ge", 0.8778, 0.375, 0.131], ["Si", 0.6223, 0.625, 0.131], ["Ge", 0.8778, 0.875, 0.131], ["Si", 0.0015, 0.9981, 0.0859], ["Ge", 0.2526, 0.2485, 0.0882], ["Si", 0.9991, 0.501, 0.089], ["Ge", 0.2435, 0.7586, 0.0868], ["Si", 0.4982, 0.0032, 0.0868], ["Ge", 0.744, 0.2497, 0.0851], ["Si", 0.5018, 0.498, 0.0868], ["Ge", 0.7508, 0.749, 0.0875], ["Si", 0.1223, 0.3747, 0.0494], ["Ge", 0.3773, 0.129, 0.0402], ["Si", 0.1217, 0.8807, 0.0383], ["Ge", 0.3759, 0.6296, 0.0472], ["Si", 0.614, 0.3712, 0.0391], ["Ge", 0.8758, 0.1205, 0.0424], ["Si", 0.6206, 0.8744, 0.0464], ["Ge", 0.8803, 0.6229, 0.0429], ["Si", 0.0191, 0.2402, 0.0072], ["Ge", 0.2278, 0.0371, 0.9925], ["Si", 0.0211, 0.7274, 0.0003], ["Ge", 0.2258, 0.522, 0.008], ["Si", 0.5134, 0.2296, 0.9935], ["Ge", 0.7233, 0.0118, 0.9991], ["Si", 0.5203, 0.7303, 0.0063], ["Ge", 0.7301, 0.5163, 0.9992], ["O", 0.2765, 0.5502, 0.875], ["O", 0.0379, 0.6895, 0.8143], ["O", 0.5096, 0.2058, 0.5314], ["Zr", 0.1311, 0.272, 0.837], ["Zr", 0.3409, 0.2857, 0.5341], ["O", 0.2459, 0.8603, 0.8106], ["O", 0.7125, 0.3143, 0.6829], ["O", 0.6584, 0.0353, 0.686], ["O", 0.3359, 0.9218, 0.7399], ["O", 0.6667, 0.5628, 0.6441], ["O", 0.4421, 0.9527, 0.5673], ["Zr", 0.2285, 0.0072, 0.6847], ["O", 0.7994, 0.7545, 0.492], ["O", 0.3833, 0.6168, 0.6993], ["Zr", 0.0722, 0.3326, 0.6726], ["Zr", 0.2366, 0.6474, 0.6483], ["Zr", 0.85, 0.823, 0.9105], ["O", 0.9313, 0.4344, 0.6701], ["Zr", 0.8438, 0.3147, 0.8144], ["O", 0.2774, 0.8173, 0.6742], ["O", 0.9467, 0.9258, 0.7937], ["O", 0.0473, 0.2584, 0.6166], ["O", 0.4291, 0.1298, 0.7488], ["O", 0.8832, 0.6666, 0.871], ["Zr", 0.5463, 0.6707, 0.6682], ["O", 0.7471, 0.2816, 0.4887], ["Zr", 0.6449, 0.3687, 0.53], ["O", 0.746, 0.1448, 0.8301], ["O", 0.1715, 0.2204, 0.5315], ["O", 0.9971, 0.7526, 0.5384], ["Zr", 0.5502, 0.1928, 0.8026], ["O", 0.2168, 0.4587, 0.6446], ["O", 0.8406, 0.0696, 0.6378], ["O", 0.068, 0.9273, 0.7135], ["Zr", 0.5457, 0.0298, 0.5257], ["Zr", 0.0125, 0.08, 0.757], ["O", 0.0268, 0.475, 0.912], ["Zr", 0.6896, 0.1044, 0.892], ["O", 0.6916, 0.299, 0.7728], ["O", 0.4552, 0.7796, 0.8708], ["O", 0.5514, 0.2201, 0.8662], ["Hf", 0.0903, 0.5436, 0.7651], ["O", 0.7442, 0.7935, 0.7825], ["O", 0.9839, 0.1885, 0.702], ["Zr", 0.3889, 0.1329, 0.8997], ["O", 0.5454, 0.7982, 0.7201], ["O", 0.2353, 0.7671, 0.5933], ["Zr", 0.5556, 0.8461, 0.9141], ["O", 0.1927, 0.1108, 0.7394], ["O", 0.795, 0.1979, 0.9251], ["O", 0.134, 0.6219, 0.4476], ["O", 0.709, 0.3403, 0.5876], ["O", 0.2659, 0.2408, 0.7968], ["O", 0.4136, 0.6764, 0.6246], ["O", 0.6219, 0.1041, 0.4519], ["Zr", 0.7511, 0.9134, 0.6362], ["O", 0.5751, 0.8343, 0.6357], ["O", 0.1338, 0.1111, 0.4501], ["O", 0.616, 0.6291, 0.991], ["Hf", 0.3112, 0.2811, 0.7364], ["Zr", 0.3494, 0.3355, 0.6325], ["O", 0.7621, 0.4843, 0.9443], ["Zr", 0.8582, 0.6534, 0.8046], ["O", 0.161, 0.3989, 0.7324], ["Zr", 0.8837, 0.5977, 0.5286], ["O", 0.9711, 0.9232, 0.8835], ["O", 0.2977, 0.4679, 0.9628], ["O", 0.6209, 0.6235, 0.4489], ["Zr", 0.515, 0.9829, 0.7173], ["O", 0.618, 0.1297, 0.9852], ["Zr", 0.5972, 0.6896, 0.7724], ["O", 0.8289, 0.0737, 0.7481], ["O", 0.1251, 0.058, 0.8205], ["O", 0.1128, 0.4495, 0.8244], ["O", 0.4348, 0.7212, 0.7891], ["O", 0.5201, 0.496, 0.8965], ["O", 0.3983, 0.4063, 0.5769], ["O", 0.1501, 0.6588, 0.7137], ["Zr", 0.7953, 0.4505, 0.6266], ["O", 0.9457, 0.7737, 0.96], ["O", 0.4056, 0.0039, 0.6637], ["O", 0.944, 0.9696, 0.4737], ["Zr", 0.8017, 0.1562, 0.6892], ["Zr", 0.0667, 0.8343, 0.5903], ["Hf", 0.3623, 0.4252, 0.9098], ["Zr", 0.0834, 0.5836, 0.8709], ["O", 0.1637, 0.7532, 0.877], ["O", 0.8267, 0.8199, 0.6808], ["O", 0.4476, 0.3482, 0.6884], ["O", 0.1137, 0.1504, 0.9839], ["O", 0.995, 0.2403, 0.7882], ["O", 0.2734, 0.2794, 0.884], ["O", 0.9462, 0.3295, 0.9775], ["Zr", 0.6823, 0.552, 0.8868], ["O", 0.4633, 0.9558, 0.475], ["O", 0.5303, 0.0249, 0.9129], ["O", 0.7221, 0.9297, 0.8649], ["O", 0.8998, 0.5383, 0.5861], ["O", 0.9384, 0.6549, 0.7441], ["O", 0.9656, 0.2692, 0.8661], ["Zr", 0.8732, 0.9038, 0.5274], ["O", 0.5106, 0.4403, 0.4885], ["O", 0.9669, 0.4969, 0.4843], ["O", 0.4511, 0.2637, 0.9475], ["O", 0.0237, 0.9916, 0.5578], ["Hf", 0.9888, 0.77, 0.6995], ["Hf", 0.31, 0.7343, 0.7382], ["Zr", 0.8889, 0.3529, 0.9187], ["O", 0.2473, 0.2228, 0.6763], ["O", 0.6864, 0.722, 0.9121], ["Hf", 0.3916, 0.8643, 0.6175], ["O", 0.8603, 0.849, 0.5922], ["O", 0.7233, 0.5259, 0.5256], ["O", 0.3143, 0.3029, 0.4715], ["Hf", 0.0756, 0.8772, 0.8369], ["O", 0.3068, 0.1966, 0.5944], ["O", 0.6001, 0.0163, 0.7781], ["Zr", 0.3177, 0.7083, 0.8418], ["Zr", 0.2922, 0.0361, 0.7908], ["O", 0.7775, 0.4064, 0.8659], ["O", 0.2436, 0.6199, 0.7852], ["O", 0.6773, 0.5998, 0.8222], ["Zr", 0.1249, 0.1367, 0.5821], ["O", 0.1251, 0.6327, 0.9861], ["O", 0.1701, 0.9874, 0.6243], ["O", 0.0538, 0.7233, 0.6428], ["O", 0.4672, 0.7996, 0.9654], ["O", 0.6138, 0.5622, 0.7282], ["Hf", 0.5952, 0.3851, 0.7247], ["O", 0.9011, 0.4801, 0.7924], ["O", 0.2865, 0.0386, 0.9398], ["Zr", 0.7655, 0.9723, 0.8009], ["O", 0.7118, 0.9815, 0.5383], ["O", 0.4696, 0.3421, 0.7702], ["O", 0.7386, 0.9484, 0.9464], ["O", 0.4019, 0.0739, 0.8379]]}, "definitions": "The barrier for holes is the channel's valence edge less the insulator's, and that for electrons is the insulator's conduction edge less the channel's. By our own rule, the glass's valence edge passes over one filled level for every 20 anions, which in oxides usually puts it 0.2 to 0.7 eV under the highest, and with nitrogen can put it further. Its conduction edge passes over up to as many empty levels that are spread over fewer than ten atoms.", "run_times": ["r²SCAN and HSE06 on the channel's crystal in our DFT code (8 atoms): 40 s on 16 vCPUs (AMD EPYC).", "melt, quench and vibrations of the glass with PET-MAD, 6 runs (105 atoms): 776 to 2,480 s each on 4 vCPUs (AMD EPYC, Intel Xeon).", "r²SCAN relaxation of the glass in our DFT code, 6 runs (105 atoms): 126 to 591 s each on 16 vCPUs (AMD EPYC, Intel Xeon).", "levels of the glass in our DFT code, once with HSE06 and twice with dielectric-dependent PBE0, 6 runs (105 atoms): 230 to 538 s each on 16 vCPUs (AMD EPYC, Intel Xeon).", "melt and quench of the insulator on the channel with PET-MAD, 10 runs (224 atoms): 1,192 to 1,478 s each on 16 vCPUs (AMD EPYC).", "r²SCAN relaxation of the stack in our DFT code, 10 runs (224 atoms): 234 to 833 s each on 16 vCPUs (AMD EPYC, Intel Xeon)."]}